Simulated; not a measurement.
{"formula": "VSe2", "space_group": "C2/m", "property": "the elastic constants, and the bulk, shear and Young's moduli, in HSE06+D3", "method": {"name": "small strains in HSE06, starting from the crystal as relaxed in HSE06+D3", "program": "dft", "run_in": "HSE06+D3", "by_quantity": ["bulk modulus: HSE06+D3, Hill's mean", "elastic constant C₁₁, elastic constant C₁₂, elastic constant C₁₃, elastic constant C₃₃, elastic constant C₄₄, elastic constant C₆₆: HSE06+D3; in the listed cell's axes, as a mean over any domains of the calculated C2/m structure"], "in_general": "The crystal is relaxed in HSE06, with D3 dispersion if its ground state is in HSE06+D3 or has layers, chains or molecules, and strained slightly along each independent direction, in its magnetic order. Each cell's atoms are relaxed on a coarse k-mesh, and r²SCAN's change of stress on a fine one corrects for that, except in magnetic, correlated or nearly gapless insulators. The moduli are Hill's means at 0 K. The DFT code relaxes the crystal and each strained cell's atoms, and gives the stresses. Our own scripts combine them and fit the constants.", "caveats": ["Those differ slightly, which adds to the error of any difference between the runs, and can by itself fail a check."]}, "caution": "Some of these results are doubtful; see the notes after them.", "values": {"bulk_modulus_in_HSE06+D3_in_GPa": 52, "shear_modulus_in_HSE06+D3_in_GPa": 35, "Young's_modulus_in_HSE06+D3_in_GPa": 85}, "structure": {"cell": {"a": 5.619, "b": 3.506, "c": 5.792, "beta": 90.51}, "sites": [["V", "2a", 0, 0, 0], ["Se", "4i", 0.3322, 0, 0.7369]], "relaxed_in": "HSE06+D3", "starting_structure": "a calculated one from the Materials Project"}, "notes_on_the_results": {"notes": ["The DFT code strained the relaxed crystal in HSE06+D3. Its largest moment is 1.35 μB. Its stresses are corrected for a coarse k-mesh by runs of r²SCAN+rVV10. r²SCAN has next to no gap there, so that correction is rough.", "Elastic constants in GPa (atoms relaxed under strains of about 2%, x along a and y in the plane of a and b): C₁₁ = 148, C₁₂ = 31.6, C₁₃ = 24.9, C₂₂ = 145, C₂₃ = 31.0, C₃₃ = 53.2, C₄₄ = 31.6, C₅₅ = 34.2, C₆₆ = 39.5, C₁₅ = −17.5, C₂₅ = 16.6, C₃₅ = −2.1, C₄₆ = 10.1.", "A polycrystal, by Hill's mean: bulk modulus 51.7 GPa, shear modulus 34.6 GPa, Young's modulus 84.9 GPa, Poisson's ratio 0.23.", "With 200 k-points on the coarse mesh in place of 128, the bulk and shear moduli are 51.4 and 34.8 GPa, and single strains' stiffnesses move by up to 5%.", "Held at the hybrid's lattice and not its own, and with its atoms relaxed, r²SCAN+rVV10 gives a bulk modulus of 66.0 GPa and a shear modulus of 35.0 GPa."], "on_the_method": {"caveats": ["The DFT code strained the relaxed crystal in HSE06+D3. Its largest moment is 1.35 μB. Its stresses are corrected for a coarse k-mesh by runs of r²SCAN+rVV10.", "r²SCAN has next to no gap there, so that correction is rough.", "With 200 k-points on the coarse mesh in place of 128, the bulk and shear moduli are 51.4 and 34.8 GPa, and single strains' stiffnesses move by up to 5%."]}}, "run_times": {"this_calculation": ["r²SCAN+rVV10 relaxation in a fixed cell for the elastic constants, 9 runs (6 atoms, 2,400 k-points, spin-polarised): from 1.8 min to 5.4 min (both of those: 4 steps) on 16 vCPUs, summing to 32 min.", "HSE06+D3 relaxation in a fixed cell for the elastic constants, 9 runs (6 atoms, 128 k-points, spin-polarised): from 2.9 min to 8.2 min (both of those: 3 steps) on 16 vCPUs, summing to 47 min.", "r²SCAN+rVV10 single point for the elastic constants, 13 runs (6 atoms, spin-polarised): from 10 s (128 k-points) to 16 s (200 k-points) on 4 vCPUs (AMD EPYC), summing to 2.9 min.", "r²SCAN+rVV10 single point for the elastic constants, 4 runs (6 atoms, 200 k-points, spin-polarised): 4 to 6 s each on 16 vCPUs (AMD EPYC), summing to 19 s.", "r²SCAN+rVV10 single point for the elastic constants, 9 runs (6 atoms, 2,400 k-points, spin-polarised): 28 to 89 s each on 16 vCPUs, summing to 9.5 min.", "HSE06+D3 single point for the elastic constants, 8 runs (6 atoms, 200 k-points, spin-polarised): 2.4 to 13 min each on 16 vCPUs, summing to 55 min.", "Together these used 38 vCPU-hours."]}}